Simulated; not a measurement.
{"material": "amorphous SiO₂/largely crystalline HfO₂ with an oxide layer of 50% Ba and 50% Ta", "family": "dipole layers between amorphous silica and largely crystalline hafnia", "design": {"dopant": "Ta", "codopant": "Ba", "share": 50}, "added_cations_1e14_per_cm2": {"Ba": 3.63, "Ta": 3.63}, "method": "Learned potentials made this structure. NEP89 quenched the two films, and PET-MAD relaxed them, and then, with every mass set to 25 u, melted the middle of the stack at 5000 K, held it at 3200 K for 4.5 ps, cooled it to 1400 K in 9 ps and then to 100 K, and relaxed it. r²SCAN at 500 eV (PAW, Γ point, dipole correction) then relaxed it for up to 12 steps, towards 0.12 eV/Å. Atoms tagged 0 stayed where the potentials put them, and those tagged 2 moved as one body. The undoped stacks' and crystalline oxides' values were calculated beforehand in the DFT code, with the same PAW files. A threshold shift is the vacuum step of a blank, which is the same stack with a layer of HfO₂, less this stack's.", "check_against_measurements": "This method missed its check: for six elements, differences between mean shifts were 0.32 V off, where 0.25 was allowed and predicting no change gives 0.44. That supports a large change's direction, and not its size. The other quantities are unchecked. No measured shift was compared for Ba.", "limits": "There is no silicon channel, gate metal or fixed charge, and the layer was put at the interface by hand. The potentials have no explicit long-range electrostatics. PET-MAD's energies favour large dipoles more than r²SCAN's do, so it probably exaggerates differences between layers. The slab's free faces can set its gap. The melt's height is fixed by an assumed volume for each oxide, which the added thickness mostly repeats.", "note": "This is one small glass. Its step scatters from glass to glass by 0.6 to 1.2 V, depending on the layer, so only the mean of many is a prediction. A state's shares are as the DFT code divides it among the atoms, and another division would give other shares.", "zero_of_the_shifts": "The blank only adds HfO₂ to HfO₂, which should shift nothing, yet its vacuum step lies 0.26 ± 0.05 V from that of the stack with no layer, for an unknown cause. So the zero of these shifts is unsure by about that much, and those from the blank were mostly more negative than the measured ones.", "threshold_shift_of_all_cells_V": {"mean": -0.731, "standard_error": 0.082, "cells": 128, "mean_from_the_stack_with_no_layer": -0.466}, "r2SCAN": {"vacuum_step_hafnia_less_silica_eV": -1.816, "slab_gap_eV": 3.709, "highest_filled_state_shares": {"Si": 0.03, "O": 0.95, "Hf": 0.0, "Ba": 0.01, "Ta": 0.0}, "lowest_empty_state_shares": {"Si": 0.01, "O": 0.37, "Hf": 0.08, "Ba": 0.0, "Ta": 0.53}, "threshold_shift_V": 0.123, "largest_force_left_eV_per_angstrom": 0.075, "dopants": {"Ba": {"effective_coordination_number": 5.55, "oxygen_bond_angstrom": 2.712, "share_of_its_oxygens_on_Si": 0.71, "share_of_its_oxygens_on_Hf": 0.33}, "Ta": {"effective_coordination_number": 4.74, "oxygen_bond_angstrom": 1.914, "share_of_its_oxygens_on_Si": 0.26, "share_of_its_oxygens_on_Hf": 0.63}}, "Si_O_Si_bridges": 41, "oxygens_on_one_Si": 14, "O_O_bonds": 0}, "structure_from_the_learned_potentials": {"cell_angstrom": [10.5, 10.5, 30.0], "elements": "Si O O O O O Si O O O O O Si Si O Si O O O Si O O O Si O Si Si Si O O Si Si O Si Si Si O O O Si Si O Si O O Si O O O O O Si O Si O O O O Si O Si O Si O O O O O O O O O O O O O O O Hf Hf O O O O O Hf Hf Hf Hf O O O O O O O Hf O Hf Hf O Hf O Hf Hf O O O O O Hf O O O O O O Hf O O O Hf O O Hf Hf O Hf O O Hf O Hf Hf O Hf O O O O O O Hf Hf O Ba O O O O Ba Ta Ba Ta Ta O O Ta O O O O O O O Ba", "tags": "1101111100111111100001001000011101100010000010000010101010100010111001111112221212212121112122112122222122211121121221121211111222122122111222111111111111111111111111", "positions_angstrom": [[10.155, 0.834, 11.647], [8.656, 6.632, 14.926], [5.498, 1.942, 7.922], [6.629, 8.113, 14.376], [1.314, 0.791, 19.87], [3.872, 7.48, 10.3], [2.552, 6.761, 9.613], [7.914, 8.498, 16.803], [8.62, 5.064, 6.822], [3.021, 6.167, 8.128], [5.245, 8.879, 12.173], [0.81, 1.208, 12.661], [5.373, 7.955, 10.807], [5.773, 9.285, 13.72], [2.601, 6.037, 13.462], [7.442, 7.462, 15.636], [8.992, 7.442, 11.214], [2.45, 4.68, 5.919], [6.457, 4.384, 8.151], [3.416, 8.642, 6.383], [3.221, 0.674, 7.562], [8.224, 5.893, 9.352], [1.993, 8.897, 7.179], [6.089, 3.212, 7.1], [6.32, 6.419, 16.206], [8.752, 9.887, 7.444], [2.376, 6.126, 6.613], [6.188, 8.374, 7.934], [5.011, 3.895, 6.096], [3.815, 1.73, 10.028], [1.584, 6.455, 12.322], [7.214, 1.408, 12.902], [9.232, 0.253, 6.144], [7.965, 6.191, 10.939], [10.046, 7.122, 14.267], [0.744, 7.982, 7.706], [3.233, 3.182, 7.914], [9.786, 8.64, 7.616], [1.216, 7.628, 9.232], [7.53, 5.58, 7.938], [8.826, 3.444, 6.723], [0.48, 1.343, 7.762], [0.002, 1.269, 6.202], [3.533, 9.895, 5.352], [2.038, 5.781, 10.859], [3.462, 3.5, 6.315], [7.404, 2.807, 6.252], [4.726, 8.61, 7.316], [8.807, 0.345, 8.763], [3.287, 2.171, 5.408], [9.722, 8.546, 13.472], [3.953, 1.818, 8.463], [3.981, 1.646, 15.898], [2.821, 0.724, 5.956], [0.076, 6.112, 13.013], [9.991, 2.781, 5.795], [6.185, 1.782, 11.788], [9.069, 2.975, 8.265], [10.108, 8.412, 11.87], [6.768, 6.92, 7.516], [9.789, 1.638, 8.822], [0.836, 6.633, 6.775], [4.268, 3.111, 15.143], [7.237, 9.408, 7.27], [8.721, 1.15, 12.332], [10.28, 1.83, 10.339], [6.35, 6.692, 11.121], [3.229, 7.18, 5.702], [1.272, 0.677, 5.441], [8.039, 4.889, 11.816], [7.352, 1.61, 17.201], [6.068, 8.68, 9.531], [0.698, 7.377, 15.324], [8.922, 6.978, 18.989], [1.62, 3.312, 20.025], [10.028, 5.273, 24.598], [1.971, 5.279, 24.637], [7.539, 3.531, 22.829], [10.254, 10.316, 20.508], [0.823, 0.024, 24.218], [9.046, 10.391, 18.876], [10.065, 3.523, 22.641], [1.972, 8.773, 24.638], [4.48, 9.713, 14.626], [4.772, 5.285, 24.579], [7.634, 8.714, 19.038], [3.403, 8.778, 23.103], [5.158, 3.46, 20.505], [10.281, 3.669, 20.607], [0.79, 8.653, 20.2], [4.774, 1.784, 24.581], [0.378, 4.585, 15.249], [10.065, 7.025, 22.641], [4.814, 7.03, 22.621], [3.693, 1.715, 20.866], [8.856, 5.209, 20.958], [8.656, 5.281, 23.125], [3.768, 8.785, 20.958], [8.655, 1.781, 23.125], [0.823, 7.026, 24.22], [7.541, 7.033, 22.83], [6.064, 0.033, 24.213], [4.772, 8.782, 24.577], [5.01, 7.028, 20.541], [0.824, 3.525, 24.22], [2.285, 0.025, 22.82], [4.812, 3.528, 22.625], [6.479, 10.444, 19.007], [8.795, 8.773, 20.964], [3.672, 5.257, 21.008], [6.065, 3.532, 24.212], [6.216, 1.679, 20.759], [6.209, 5.292, 20.646], [7.212, 5.283, 24.642], [9.124, 1.816, 20.852], [2.287, 3.528, 22.823], [10.028, 8.781, 24.597], [2.026, 5.73, 15.472], [3.479, 6.97, 16.148], [1.974, 1.774, 24.637], [3.825, 3.498, 18.91], [6.065, 7.033, 24.21], [1.365, 2.299, 17.558], [2.15, 9.978, 16.371], [7.705, 5.226, 19.179], [10.436, 3.736, 16.962], [3.847, 6.616, 18.822], [3.404, 1.778, 23.106], [7.215, 1.784, 24.647], [7.537, 0.034, 22.831], [2.482, 5.078, 19.269], [7.212, 8.784, 24.643], [3.403, 5.28, 23.105], [4.939, 10.43, 20.431], [2.284, 7.028, 22.818], [8.655, 8.784, 23.124], [6.226, 8.647, 20.57], [9.383, 3.694, 18.862], [0.88, 5.567, 20.416], [4.812, 0.031, 22.624], [10.032, 1.775, 24.594], [10.063, 0.021, 22.638], [10.164, 7.132, 20.547], [7.612, 1.587, 19.251], [5.732, 3.528, 15.749], [9.854, 3.572, 13.147], [8.286, 4.468, 16.856], [10.104, 9.813, 11.104], [9.494, 2.341, 15.838], [6.382, 6.91, 18.749], [5.28, 3.971, 11.45], [3.866, 10.37, 16.43], [3.351, 0.805, 12.284], [7.535, 2.972, 15.987], [4.904, 7.138, 17.245], [3.839, 0.479, 18.475], [6.763, 0.053, 13.688], [2.528, 1.864, 18.972], [3.21, 4.168, 15.69], [7.508, 2.553, 14.056], [1.216, 7.995, 11.897], [5.028, 8.962, 17.251], [4.191, 2.895, 13.567], [1.414, 5.209, 17.569], [6.706, 3.449, 19.061], [10.057, 10.252, 16.144]]}, "structure_after_r2SCAN": {"cell_angstrom": [10.5, 10.5, 30.0], "elements": "Si O O O O O Si O O O O O Si Si O Si O O O Si O O O Si O Si Si Si O O Si Si O Si Si Si O O O Si Si O Si O O Si O O O O O Si O Si O O O O Si O Si O Si O O O O O O O O O O O O O O O Hf Hf O O O O O Hf Hf Hf Hf O O O O O O O Hf O Hf Hf O Hf O Hf Hf O O O O O Hf O O O O O O Hf O O O Hf O O Hf Hf O Hf O O Hf O Hf Hf O Hf O O O O O O Hf Hf O Ba O O O O Ba Ta Ba Ta Ta O O Ta O O O O O O O Ba", "tags": "1101111100111111100001001000011101100010000010000010101010100010111001111112221212212121112122112122222122211121121221121211111222122122111222111111111111111111111111", "positions_angstrom": [[10.246, 0.566, 11.566], [8.679, 6.039, 14.584], [5.498, 1.942, 7.922], [6.779, 7.681, 14.058], [1.356, -0.054, 19.436], [3.854, 7.404, 10.287], [2.536, 6.703, 9.588], [7.945, 7.773, 16.522], [8.62, 5.064, 6.822], [3.021, 6.167, 8.128], [5.313, 8.687, 12.071], [0.913, 0.928, 12.559], [5.387, 7.783, 10.719], [5.915, 8.932, 13.587], [2.664, 5.599, 13.313], [7.45, 6.849, 15.288], [8.993, 7.247, 11.265], [2.45, 4.68, 5.919], [6.457, 4.384, 8.151], [3.416, 8.642, 6.383], [3.221, 0.674, 7.562], [8.302, 5.856, 9.31], [1.993, 8.897, 7.179], [6.089, 3.212, 7.1], [6.264, 5.81, 15.694], [8.752, 9.887, 7.444], [2.376, 6.126, 6.613], [6.188, 8.374, 7.934], [5.011, 3.895, 6.096], [3.836, 1.733, 10.03], [1.654, 6.136, 12.215], [7.269, 1.031, 12.765], [9.232, 0.253, 6.144], [7.958, 6.03, 10.887], [10.092, 6.667, 14.127], [0.744, 7.982, 7.706], [3.233, 3.182, 7.914], [9.786, 8.64, 7.616], [1.21, 7.602, 9.236], [7.53, 5.58, 7.938], [8.826, 3.444, 6.723], [0.48, 1.343, 7.762], [0.002, 1.269, 6.202], [3.533, 9.895, 5.352], [2.063, 5.59, 10.712], [3.462, 3.5, 6.315], [7.404, 2.807, 6.252], [4.726, 8.61, 7.316], [8.807, 0.345, 8.763], [3.287, 2.171, 5.408], [9.846, 8.19, 13.486], [3.953, 1.818, 8.463], [3.914, 1.072, 15.887], [2.821, 0.724, 5.956], [0.149, 5.751, 12.838], [9.991, 2.781, 5.795], [6.231, 1.362, 11.646], [9.069, 2.975, 8.265], [10.191, 8.155, 11.857], [6.768, 6.92, 7.516], [9.789, 1.638, 8.822], [0.836, 6.633, 6.775], [4.325, 2.541, 15.191], [7.237, 9.408, 7.27], [8.795, 0.787, 12.254], [10.298, 1.699, 10.348], [6.337, 6.501, 10.989], [3.229, 7.18, 5.702], [1.272, 0.677, 5.441], [7.986, 4.677, 11.69], [7.618, 0.818, 16.876], [6.077, 8.621, 9.527], [0.675, 6.772, 15.27], [8.995, 6.137, 18.642], [1.727, 2.478, 19.742], [10.114, 4.404, 24.246], [2.057, 4.409, 24.285], [7.625, 2.661, 22.477], [10.352, 9.437, 20.169], [0.909, -0.846, 23.866], [9.155, 9.54, 18.547], [10.151, 2.653, 22.289], [2.058, 7.903, 24.285], [4.615, 9.245, 14.496], [4.858, 4.415, 24.227], [7.712, 7.893, 18.668], [3.489, 7.908, 22.751], [5.25, 2.62, 20.158], [10.356, 2.823, 20.262], [0.886, 7.784, 19.872], [4.86, 0.915, 24.229], [0.595, 3.921, 14.953], [10.151, 6.155, 22.289], [4.9, 6.16, 22.268], [3.754, 0.888, 20.543], [8.934, 4.345, 20.595], [8.742, 4.411, 22.773], [3.862, 7.934, 20.614], [8.741, 0.911, 22.773], [0.909, 6.156, 23.868], [7.627, 6.163, 22.478], [6.15, -0.837, 23.861], [4.858, 7.912, 24.225], [5.081, 6.198, 20.176], [0.91, 2.655, 23.868], [2.371, -0.845, 22.467], [4.899, 2.658, 22.272], [6.606, 9.65, 18.693], [8.886, 7.912, 20.621], [3.747, 4.425, 20.661], [6.151, 2.662, 23.86], [6.303, 0.859, 20.441], [6.275, 4.465, 20.282], [7.298, 4.413, 24.29], [9.212, 0.946, 20.54], [2.373, 2.658, 22.47], [10.114, 7.911, 24.245], [2.086, 5.196, 15.307], [3.436, 6.602, 15.858], [2.06, 0.904, 24.285], [3.908, 2.685, 18.577], [6.151, 6.163, 23.857], [1.433, 1.627, 17.24], [2.227, 9.342, 16.206], [7.764, 4.423, 18.81], [10.573, 3.072, 16.667], [3.903, 5.798, 18.467], [3.49, 0.908, 22.753], [7.301, 0.914, 24.295], [7.623, -0.836, 22.479], [2.576, 4.261, 18.958], [7.298, 7.914, 24.291], [3.489, 4.41, 22.753], [5.051, 9.598, 20.1], [2.37, 6.158, 22.466], [8.741, 7.914, 22.772], [6.308, 7.8, 20.195], [9.477, 2.737, 18.521], [0.955, 4.7, 20.103], [4.898, -0.839, 22.272], [10.118, 0.905, 24.242], [10.149, -0.849, 22.286], [10.241, 6.273, 20.192], [7.746, 0.777, 18.944], [5.81, 2.787, 15.824], [9.801, 3.278, 12.906], [8.358, 3.875, 16.671], [10.226, 9.536, 11.046], [9.564, 1.805, 15.474], [6.445, 6.075, 18.345], [5.382, 3.667, 11.561], [3.937, 9.724, 16.276], [3.44, 0.455, 12.141], [7.641, 2.336, 15.815], [4.91, 6.428, 16.891], [3.967, -0.3, 18.273], [6.888, -0.289, 13.648], [2.592, 1.079, 18.658], [3.456, 3.784, 15.732], [7.482, 2.255, 13.856], [1.298, 7.712, 11.91], [5.12, 8.237, 17.048], [4.267, 2.392, 13.607], [1.402, 4.585, 17.337], [6.795, 2.607, 18.72], [10.121, 9.729, 15.944]]}, "run_times": ["melt and quench of 2 cells with the learned potential PET-MAD, 64 runs (166 atoms): 1,967 to 9,373 s each on 4 vCPUs (AMD EPYC, Intel Xeon).", "r²SCAN relaxation, 128 runs (166 atoms): 128 to 1,095 s each on 16 vCPUs (AMD EPYC, Intel Xeon).", "HSE06 single point, 4 runs (166 atoms): 546 to 1,048 s each on 16 vCPUs (AMD EPYC, Intel Xeon)."]}